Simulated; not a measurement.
{"formula": "KHo(CO3)2", "space_group": "C2/c", "property": "pair of antisites", "of": {"defect": "Ho and K on each other's sites", "charge": 0}, "method": {"name": "r²SCAN supercell, relaxed in a fixed cell", "program": "our DFT code", "known_error": "It wasn't checked against measurement; in our tests larger cells changed it by up to 0.52 eV, and may change it by more where the two atoms aren't neighbours or leave their sites."}, "notes": ["Two nearby atoms of unlike elements, from among Ho and K, were exchanged in a supercell of 100 atoms that repeats every 10.3 Å, and all atoms were relaxed in the fixed cell.", "Only the neutral defect was calculated, though in a crystal with a gap a charged one may cost less.", "The remaining notes are on the crystal's structure and ground state.", "Ho is calculated as trivalent, with its 4f electrons held in the core, so their moment and levels are left out. Its PAW file is pslibrary's, regenerated with an added f projector that was set by agreement with VASP.", "The gap in r²SCAN is usually too narrow, but the 4f levels that are left out, above all Pr's and Tb's, can really lie inside a wide gap, and make the real one narrower still."], "values": {"energy_to_exchange_two_nearby_atoms_eV": 2.26}, "structure": {"cell": {"a": 8.352, "b": 9.504, "c": 6.882, "beta": 110.04}, "sites": [["K", "4e", 0, 0.1221, 0.25], ["Ho", "4e", 0, 0.5928, 0.25], ["C", "8f", 0.2304, 0.3747, 0.2533], ["O", "8f", 0.0835, 0.3824, 0.1033], ["O", "8f", 0.1742, 0.2315, 0.7264], ["O", "8f", 0.2329, 0.0221, 0.6193]], "relaxed_in": "r²SCAN", "starting_structure": "a calculated one from the Materials Project"}, "ground_state": {"method": "r²SCAN", "program": "our DFT code", "energy_above_hull_meV_per_atom": 0, "magnetic_order_without_4f_moments": "none"}, "notes_on_the_results": {"notes": ["The cheapest pair is Ho–K (4.19 Å), whose exchange takes 2.26 eV.", "The mean distance to the atoms that were nearest to each site goes from 2.34 to 2.69 Å with K on Ho's site (8 O, which end at 2.51 to 3.19 Å) and from 2.90 to 2.46 Å with Ho on K's site (2 C and 8 O, which end at 2.19 to 2.78 Å). Those atoms are each site's nearest before the swap, and needn't be so afterwards. The distances that shorten by 0.4 Å or more, to under 3.6 Å, are 2 Ho–O from 2.78 to 2.23 Å, 2 Ho–O from 2.81 to 2.36 Å, 1 Ho–O from 3.01 to 2.32 Å, 1 Ho–O from 3.01 to 2.48 Å, 1 K–O from 3.27 to 2.85 Å, 1 K–O from 3.99 to 3.42 Å and 34 more, which may include new bonds. In all, 5 O move by 0.6 to 1.1 Å.", "The crystal's gap in r²SCAN is 4.99 eV, and the swap leaves 2.0 electrons in it, about 0.6 eV above the valence band.", "A learned potential (PET-OMat) gave DFT its first guesses. It also pushed the atoms around this pair to look for other minima, and the lowest that it reached in that way led DFT to a higher form. Also relaxed: Ho–K (4.19 Å) from a pushed guess, 0.09 eV higher; Ho–K (4.38 Å), 0.13 eV higher; Ho–K (4.47 Å), 0.32 eV higher."]}, "run_times": {"this_property": ["The learned potential PET-OMat, relaxations of a supercell with an antisite pair (100 atoms, 3 defect positions): 6.0 min on 16 vCPUs (AMD EPYC).", "Our DFT code, r²SCAN relaxation in a fixed cell, 5 runs (100 atoms, 8 k-points): from 83 s to 2.6 min (both of those: 9 steps) on 16 vCPUs (Intel Xeon), summing to 9.1 min.", "Our DFT code, r²SCAN single point, 11 runs (100 atoms): from 55 s (8 k-points, spin-polarised) to 1.9 min (18 k-points) on 16 vCPUs (Intel Xeon), summing to 16 min.", "Our DFT code, r²SCAN single point, 2 runs (20 atoms): 13 s (40 k-points) and 22 s (90 k-points) on 4 vCPUs (Intel Xeon).", "Together these used 8.3 vCPU-hours.", "Its runs, timed or not, include those on the perfect crystal."]}}